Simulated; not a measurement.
{"formula": "Sb2Te2Se", "space_group": "R-3m", "property": "vacancy", "of": {"defect": "Sb vacancy", "charge": 0}, "method": {"name": "r²SCAN+rVV10 supercell, relaxed in a fixed cell", "program": "dft", "known_error": "In 25 pure metals the vacancy's energy was 0.3 eV from the measured one on average and up to 1.1 eV off, and five vacancies other than O's in compounds with a gap were 0.2 to 1.1 eV too low; no alloy or metallic compound was checked, and of magnetic compounds only two oxides, whose O vacancies were 0.3 and 0.9 eV too high."}, "notes": ["Only the neutral defect was calculated, though in a crystal with a gap a charged one may cost less.", "The values leave out spin–orbit coupling.", "The remaining notes are on the crystal's structure and ground state.", "The ground state's two gaps alone don't show whether spin–orbit coupling has inverted the bands.", "Without spin–orbit coupling, a narrow gap in r²SCAN+rVV10 of a compound of Sb, Te, Hg or Tl can be too wide as well as too narrow.", "With spin–orbit coupling a gap in r²SCAN+rVV10 is usually too narrow, unless the bands are inverted, so it needn't be nearer the real one than the gap without."], "caution": "The crystal's structure or ground state is in some doubt; see the notes after the results.", "structure": {"cell": {"a": 4.199, "c": 30.499}, "sites": [["Sb", "6c", 0, 0, 0.3919], ["Te", "6c", 0, 0, 0.218], ["Se", "3a", 0, 0, 0]], "relaxed_in": "r²SCAN+rVV10", "starting_structure": "a measured one from the Crystallography Open Database"}, "values": {"formation_energy_with_its_atom_put_in_its_element_eV": null, "element_as": null, "change_of_net_moment_muB": null}, "ground_state": {"method": "r²SCAN+rVV10", "program": "dft", "energy_above_hull_meV_per_atom": 0, "magnetic_order": "none"}, "notes_on_the_results": {"notes": ["Its energy isn't settled. The electrons or holes that it frees crowd the bands of so small a supercell, which can make its energy far too high. In a supercell of 60 atoms that repeats every 12.6 Å, the calculation gave 0.76 eV for the vacancy, against rhombohedral Sb (space group R-3m). That is after 1.12 eV was taken off, by an estimate, for electrons or holes that crowd the bands. A lone vacancy's energy in this crystal may be very different, so nothing here counts as a value. A learned potential (PET-OMat) gave DFT its first guess. Three further starting structures for DFT had a new bond between two of the vacancy's anions. Those gave no clearly lower form.", "The remaining notes are on the crystal's structure and ground state.", "Learned potentials relaxed some other structures of this formula and put them higher, and DFT didn't calculate them, so one may still be lower."]}, "run_times": {"this_property": ["The learned potential PET-OMat, relaxations of a supercell with a vacancy (59 atoms, 1 defect position): 47 s on 16 vCPUs (AMD EPYC).", "r²SCAN+rVV10 relaxation in a fixed cell, 5 runs (8 k-points): from 76 s (60 atoms, 6 steps) to 2.1 min (59 atoms, 9 steps) on 16 vCPUs (AMD EPYC), summing to 8.5 min.", "r²SCAN+rVV10 single point, 9 runs (59 atoms): from 37 s (8 k-points) to 2.1 min (8 k-points, spin-polarised) on 16 vCPUs (AMD EPYC), summing to 14 min.", "r²SCAN+rVV10 single point, 2 runs (5 atoms): 7 s (96 k-points) and 14 s (324 k-points) on 4 vCPUs (AMD EPYC).", "r²SCAN+rVV10 single point (59 atoms, 8 k-points, spin-polarised): 6 s on one H100 GPU.", "Together these used 6.2 vCPU-hours and 6 s of an H100.", "Its runs, timed or not, include those on the perfect crystal, but not any shared ones behind its element's energy."]}}